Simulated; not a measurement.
{"formula": "Gd4N2S3", "space_group": "C2/m", "property": "relaxed structure and formation energy", "method": {"name": "r²SCAN", "program": "dft", "known_error": "On compounds other than oxides and halides in our tests, it missed measured formation enthalpies by 0.06 eV per atom and volumes by 1.6% on average. Its competing phases and elements may have used any of our builds. Put on one zero, their energies agreed within 0.13 meV per atom in nine of ten, but about one magnetic run in fifty ended in another state."}, "notes": ["A learned potential took the relaxation's first steps, and DFT finished it. No distortion of lower symmetry was looked for, except any that an order of spins or orbitals brings, so the crystal may be unstable against one.", "The hull is built from a list of measured and predicted phases of these elements, in the same method. Most of those were relaxed by a learned potential and then loosely by DFT, which in a few left the potential's cell as it was.", "A label such as Gd1 counts that element's sites, in the structure's order.", "The gap in r²SCAN is typically 20 to 30% too narrow, by our tests.", "r²SCAN can choose the wrong magnetic order, or give one to a crystal that really has none."], "structure": {"cell": {"a": 13.08, "b": 3.879, "c": 10.012, "beta": 129}, "sites": [["Gd", "4i", 0.2437, 0, 0.353], ["Gd", "4i", 0.437, 0, 0.1445], ["N", "4i", 0.3547, 0, 0.6396], ["S", "2a", 0, 0, 0], ["S", "4i", 0.1698, 0, 0.7803]], "relaxed_in": "r²SCAN", "before_relaxation": {"source": "a calculated one, made by putting other elements into a structure from the Materials Project or the Crystallography Open Database and relaxing it with the learned potential PET-OMat", "space_group": "C2/m", "cell": {"a": 13.113, "b": 3.88, "c": 10.03, "beta": 128.93}, "sites": [["Gd", "4i", 0.2429, 0, 0.3515], ["Gd", "4i", 0.4364, 0, 0.1446], ["N", "4i", 0.3546, 0, 0.6391], ["S", "2a", 0, 0, 0], ["S", "4i", 0.1711, 0, 0.7822]]}}, "values": {"formation_energy_eV_per_atom": -2.164, "energy_above_hull_meV_per_atom": 0, "cohesive_energy_eV_per_atom": 6.0, "band_gap_eV": 1.63, "gap_is_direct": false, "least_direct_gap_eV": 1.67, "density_g_per_cm3": 6.34, "volume_Å3_per_atom": 21.93, "magnetic_order": "antiferromagnetic", "kind_of_order_is_decided_in_this_method": true, "net_moment_μB_per_formula_unit": 0.0, "dimensions_of_bonding": 3, "is_polar": false, "nearest_neighbours_Å": {"Gd–N": 2.16, "Gd–S": 2.76}, "neighbours": {"Gd1": "3 N (1 at 2.26 and 2 at 2.36 Å) and 3 S (1 at 2.91 and 2 at 2.95 Å)", "Gd2": "1 N at 2.16 Å and 5 S (2 at 2.76, 2 at 2.83 and 1 at 3.08 Å) [GdNS₅ octahedron, uneven bonds, angles 83 to 105°]", "N": "4 Gd (1 at 2.16, 1 at 2.26 and 2 at 2.36 Å)", "S1": "6 Gd (4 at 2.83 and 2 at 2.91 Å)", "S2": "5 Gd (2 at 2.76, 2 at 2.95 and 1 at 3.08 Å)"}, "shortest_distances_of_other_pairs_Å": {"Gd–Gd": 3.44}, "lowest_mixture_of_other_formulas": [{"formula": "Gd3NS3", "space_group": "Pnma", "share_of_atoms": 0.778, "formation_energy_eV_per_atom": -2.236, "structure_is_from": "the Materials Project"}, {"formula": "GdN", "space_group": "Fm-3m", "share_of_atoms": 0.222, "formation_energy_eV_per_atom": -1.779, "structure_is_from": "the Materials Project"}], "energy_above_that_mixture_meV_per_atom": -30}, "notes_on_the_results": {"notes": ["Through its 3 N and 3 S, Gd1 shares edges with 9 Gd, and corners with 4 Gd (Gd–N/S–Gd 132 to 180°). Through its 1 N and 5 S, Gd2 shares edges with 10 Gd, and corners with 5 Gd (Gd–N/S–Gd 132 to 180°).", "The formation energy is relative to ferromagnetic hcp Gd, N₂ molecules and orthorhombic S₈.", "Learned potentials relaxed some other structures of this formula and put them higher, and DFT didn't calculate them, so one may still be lower. The nearest are in space groups Pnnm and C2/c, and are estimated to lie about 20 and 25 meV per atom higher.", "The relaxed crystal is itself among the listed phases, one built by analogy with a form of Sm₄N₂S₃.", "The band gap is indirect, from the zone-boundary point k = (1, 0, −0.5) to the zone-boundary point k = (1, 0, 0). The least direct gap lies at the zone-boundary point k = (1, 0, −0.5). Here k is in the reciprocal axes of the conventional cell."]}, "run_times": {"relaxation_and_ground_state": ["r²SCAN single point, 22 runs (spin-polarised): from 13 s (9 atoms, 48 k-points) to 64 s (9 atoms, 200 k-points) on 4 vCPUs (Intel Xeon), summing to 10 min.", "r²SCAN single point, 10 runs (spin-polarised): from 5 s to 25 s (both of those: 18 atoms, 30 k-points, light settings) on 16 vCPUs, summing to 2.1 min.", "r²SCAN relaxation (9 atoms, 48 k-points, spin-polarised, 6 steps): 20 s on 4 vCPUs (AMD EPYC 9R45).", "r²SCAN single point with band energies, 2 runs (9 atoms, 200 k-points, spin-polarised): 40 s (bands at 39 k-points) and 65 s (bands at 115 k-points) on 4 vCPUs (AMD EPYC 9R45).", "Together these used 82 vCPU-minutes."]}}